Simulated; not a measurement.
{"material": "amorphous Nb₀.₇Si₀.₃O₂.₃₅ on Ge₇Sn", "family": "amorphous insulators on silicon, germanium and other cubic channels", "design": {"channel": "Ge7Sn", "host": "Nb", "guest": "Si", "share": 0.3, "nitrogen": 0}, "what": "one periodic stack of amorphous Nb₀.₇Si₀.₃O₂.₃₅ and Ge₇Sn(001), with two interfaces", "formula": "Nb28Sn12Ge76O110Si12", "method": "A stack is periodic, with two abrupt interfaces on Ge₇Sn(001), and has no native oxide, interlayer, hydrogen or fixed charge. The insulator has just enough extra anions to take the electrons of the faces' cut bonds. The channel is an unstrained, ordered cell of eight atoms, and not a random alloy. The insulator was melted and quenched between the faces by the learned potential PET-MAD, with every mass set to 25 u, under restraints that keep the channel whole, its back bonds free of anions, the anions apart and the film unpolarised. Then r²SCAN relaxed it for up to about eight steps at one k-point, with the channel's inner planes held, and lined up the two sides by the potentials at their atoms. The insulator's edges are medians over 6 cells of the glass alone, which PET-MAD quenched and r²SCAN relaxed. They are from PBE0 with 1/ε∞ of exact exchange, in one snapshot of PET-MAD's zero-point and 300 K vibrations. The channel's edges are HSE06's at r²SCAN's lattice, with the valence edge raised as spin–orbit coupling raises r²SCAN's. The code is our DFT code, but for the channel's lattice and spin–orbit shift and the glass's ε∞, which are VASP's.", "check_against_measurements": {"summary": "This method failed its check, against internal photoemission from one group on 12 channels and photoemission from seven groups on silicon. Between channels, a change in the insulator's conduction edge over the channel's valence edge was 0.68 eV off (root mean square), where 0.5 was allowed and predicting no change gives 0.70. A change of insulator was 0.69 eV off for electrons, against 0.64, and 0.87 for holes, against 0.92. Without silica, both were about twice as far off as predicting no change. Against internal photoemission, the conduction edges of insulators other than silica lay 0.5 eV too low on silicon, on average, and 0.5 eV too high on germanium. Barriers for holes were 0.7 eV too high on average, and Al₂O₃'s and HfO₂'s on silicon 0.9 to 2.3 eV too high. Nine of the alloy channels weren't compared, SiGe among them. The channel's gap, which the barrier for electrons subtracts, is unchecked, as are the density, the permittivity and the bonds.", "properties": {}}, "caveats": ["The potential feels no long-range field, and it sets where the ions near the interface end up, and so the interface's dipole. Melting eight pairs again in r²SCAN moved their mean barriers by up to 0.7 eV, and the standard errors leave that out.", "A stack has a gap if r²SCAN gives it over 0.3 eV at its one k-point. The others are averaged in, and the mean is unsound if they are the majority.", "By our own rule, a cell is partly crystallised if its cations' strongest Bragg peak is over half a perfect crystal's. Glassy ones have 0.15 to 0.4 of it, and some lie between.", "The hybrid's gaps of these glasses can miss those of real films by about 2 eV either way. Silica's is 9.9 eV against a measured 8.9 (Afanas'ev and Stesmans, 2000)."], "caution": "Some of these results are doubtful; see the notes after them.", "this_stack": {"electron_barrier_ev": 1.686, "hole_barrier_ev": 4.009, "r2scan_gap_at_one_k_point_ev": 0.634}, "mean_of_all_stacks": {"electron_barrier_ev": 1.64, "hole_barrier_ev": 4.055, "percent_with_a_gap": 70.0}, "partly_crystallised": false, "strongest_bragg_peak_of_the_cations": 0.24, "mean_atom_of_the_channel_faces": {"bonds_to_insulator_anions": 2.125, "bonds_to_insulator_cations": 0.0, "bonds_along_the_face": 0.0, "share_with_under_four_bonds": 0.062}, "largest_force_left_ev_angstrom": 0.264, "quench_ps": 13.8, "structure_from_learned_potential": {"lattice_angstrom": [[11.592, 0.0, 0.0], [0.0, 11.592, 0.0], [0.0, 0.0, 34.352]], "sites_fractional": [["Ge", 0.9808, 0.9706, 0.4277], ["Ge", 0.2638, 0.2674, 0.4173], ["Ge", 0.0068, 0.4645, 0.4168], ["Ge", 0.2471, 0.7657, 0.4232], ["Ge", 0.4695, 0.956, 0.4302], ["Ge", 0.7661, 0.3046, 0.4338], ["Ge", 0.4695, 0.462, 0.4212], ["Ge", 0.7723, 0.7705, 0.4245], ["Ge", 0.1363, 0.3693, 0.3727], ["Sn", 0.3857, 0.1136, 0.3823], ["Ge", 0.1191, 0.878, 0.3801], ["Sn", 0.3721, 0.6264, 0.3817], ["Ge", 0.6265, 0.3727, 0.3808], ["Sn", 0.8696, 0.1323, 0.3887], ["Ge", 0.622, 0.8714, 0.385], ["Sn", 0.8823, 0.6216, 0.3819], ["Ge", 0.0005, 0.2464, 0.3376], ["Ge", 0.2454, 0.9976, 0.3382], ["Ge", 0.004, 0.7532, 0.3373], ["Ge", 0.2505, 0.5009, 0.3351], ["Ge", 0.5064, 0.2505, 0.338], ["Ge", 0.7433, 0.9989, 0.3412], ["Ge", 0.5061, 0.7531, 0.3388], ["Ge", 0.7455, 0.499, 0.3381], ["Ge", 0.125, 0.125, 0.2967], ["Ge", 0.375, 0.375, 0.2967], ["Ge", 0.125, 0.625, 0.2967], ["Ge", 0.375, 0.875, 0.2967], ["Ge", 0.625, 0.125, 0.2967], ["Ge", 0.875, 0.375, 0.2967], ["Ge", 0.625, 0.625, 0.2967], ["Ge", 0.875, 0.875, 0.2967], ["Ge", 0.0041, 0.9959, 0.2559], ["Ge", 0.2459, 0.2541, 0.2559], ["Ge", 0.0041, 0.4959, 0.2559], ["Ge", 0.2459, 0.7541, 0.2559], ["Ge", 0.5041, 0.9959, 0.2559], ["Ge", 0.7459, 0.2541, 0.2559], ["Ge", 0.5041, 0.4959, 0.2559], ["Ge", 0.7459, 0.7541, 0.2559], ["Ge", 0.125, 0.375, 0.2123], ["Sn", 0.375, 0.125, 0.2123], ["Ge", 0.125, 0.875, 0.2123], ["Sn", 0.375, 0.625, 0.2123], ["Ge", 0.625, 0.375, 0.2123], ["Sn", 0.875, 0.125, 0.2123], ["Ge", 0.625, 0.875, 0.2123], ["Sn", 0.875, 0.625, 0.2123], ["Ge", 0.0041, 0.2541, 0.1687], ["Ge", 0.2459, 0.9959, 0.1687], ["Ge", 0.0041, 0.7541, 0.1687], ["Ge", 0.2459, 0.4959, 0.1687], ["Ge", 0.5041, 0.2541, 0.1687], ["Ge", 0.7459, 0.9959, 0.1687], ["Ge", 0.5041, 0.7541, 0.1687], ["Ge", 0.7459, 0.4959, 0.1687], ["Ge", 0.125, 0.125, 0.1279], ["Ge", 0.375, 0.375, 0.1279], ["Ge", 0.125, 0.625, 0.1279], ["Ge", 0.375, 0.875, 0.1279], ["Ge", 0.625, 0.125, 0.1279], ["Ge", 0.875, 0.375, 0.1279], ["Ge", 0.625, 0.625, 0.1279], ["Ge", 0.875, 0.875, 0.1279], ["Ge", 0.9927, 0.0033, 0.0853], ["Ge", 0.2405, 0.2606, 0.0868], ["Ge", 0.9877, 0.5052, 0.0844], ["Ge", 0.2505, 0.7525, 0.0876], ["Ge", 0.4955, 0.008, 0.0873], ["Ge", 0.7447, 0.2504, 0.0851], ["Ge", 0.4987, 0.5016, 0.0874], ["Ge", 0.7418, 0.7602, 0.0848], ["Ge", 0.1168, 0.3828, 0.0429], ["Sn", 0.3681, 0.1361, 0.0414], ["Ge", 0.118, 0.8679, 0.0483], ["Sn", 0.3753, 0.6269, 0.0399], ["Ge", 0.6046, 0.3671, 0.0456], ["Sn", 0.8914, 0.1539, 0.0358], ["Ge", 0.6241, 0.9015, 0.0449], ["Sn", 0.8536, 0.6261, 0.0357], ["Ge", 0.0752, 0.2459, 0.9839], ["Ge", 0.2129, 0.0111, 0.0066], ["Ge", 0.0253, 0.7355, 0.0009], ["Ge", 0.2206, 0.5189, 0.9983], ["Ge", 0.4441, 0.3075, 0.9977], ["Ge", 0.7433, 0.0191, 0.9958], ["Ge", 0.5143, 0.7718, 0.0029], ["Ge", 0.7246, 0.4665, 0.9989], ["O", 0.6487, 0.7176, 0.9838], ["O", 0.3357, 0.5279, 0.7799], ["Nb", 0.7831, 0.3163, 0.8463], ["O", 0.9975, 0.0232, 0.9141], ["Nb", 0.9558, 0.8091, 0.8185], ["O", 0.1456, 0.8343, 0.6009], ["O", 0.1683, 0.1878, 0.6882], ["O", 0.2726, 0.9927, 0.9586], ["O", 0.5746, 0.2175, 0.6144], ["O", 0.9638, 0.6573, 0.5066], ["O", 0.4641, 0.135, 0.8222], ["O", 0.6686, 0.5414, 0.5411], ["Nb", 0.6989, 0.653, 0.8122], ["O", 0.8157, 0.3693, 0.7959], ["O", 0.6078, 0.6762, 0.6771], ["O", 0.6912, 0.0155, 0.8146], ["O", 0.5956, 0.443, 0.6143], ["O", 0.3693, 0.7949, 0.5981], ["Nb", 0.1597, 0.1057, 0.4983], ["O", 0.8404, 0.1701, 0.8378], ["Si", 0.4573, 0.5973, 0.7739], ["O", 0.0053, 0.3519, 0.6794], ["O", 0.2926, 0.9431, 0.7461], ["O", 0.9507, 0.9753, 0.5793], ["O", 0.4209, 0.7153, 0.7514], ["O", 0.0458, 0.5774, 0.6977], ["Nb", 0.2765, 0.2622, 0.7209], ["Nb", 0.3743, 0.0288, 0.7924], ["O", 0.3067, 0.1625, 0.7639], ["O", 0.9845, 0.2768, 0.9433], ["Si", 0.2185, 0.6053, 0.7893], ["Si", 0.5636, 0.1028, 0.589], ["O", 0.4128, 0.8253, 0.8806], ["O", 0.9199, 0.6425, 0.8278], ["O", 0.6923, 0.0535, 0.5787], ["O", 0.1941, 0.6943, 0.7521], ["O", 0.2915, 0.9464, 0.8267], ["Nb", 0.3195, 0.8074, 0.7228], ["O", 0.8855, 0.798, 0.618], ["Nb", 0.2539, 0.8427, 0.5558], ["O", 0.1858, 0.919, 0.8942], ["O", 0.3934, 0.9075, 0.5325], ["O", 0.5003, 0.109, 0.5467], ["Nb", 0.0525, 0.7318, 0.7148], ["O", 0.6667, 0.0905, 0.9569], ["Nb", 0.4803, 0.8537, 0.6299], ["O", 0.8015, 0.3435, 0.9807], ["O", 0.8062, 0.9145, 0.9631], ["Nb", 0.9291, 0.4944, 0.7972], ["O", 0.4397, 0.8136, 0.9596], ["O", 0.9949, 0.8396, 0.6798], ["O", 0.1008, 0.5364, 0.7984], ["Nb", 0.8495, 0.0982, 0.5815], ["Nb", 0.0149, 0.191, 0.6654], ["O", 0.7583, 0.9278, 0.6658], ["O", 0.9205, 0.1266, 0.7023], ["O", 0.2293, 0.4371, 0.8805], ["O", 0.4141, 0.2934, 0.8725], ["O", 0.4242, 0.8471, 0.681], ["Nb", 0.1656, 0.0545, 0.9225], ["Si", 0.6685, 0.6485, 0.9428], ["O", 0.3642, 0.3654, 0.4399], ["O", 0.9041, 0.3469, 0.4142], ["O", 0.4262, 0.3122, 0.9461], ["Si", 0.1861, 0.5499, 0.9063], ["O", 0.1743, 0.1968, 0.4507], ["O", 0.9184, 0.7837, 0.8798], ["O", 0.0873, 0.0841, 0.9821], ["O", 0.1954, 0.78, 0.6887], ["O", 0.0458, 0.0141, 0.4715], ["O", 0.4917, 0.008, 0.615], ["Nb", 0.0973, 0.5982, 0.502], ["O", 0.3598, 0.4278, 0.0106], ["O", 0.1037, 0.2235, 0.5274], ["Si", 0.4996, 0.8115, 0.9168], ["O", 0.5757, 0.1335, 0.8891], ["O", 0.0665, 0.4778, 0.4629], ["Nb", 0.2603, 0.8013, 0.8629], ["Nb", 0.6729, 0.5514, 0.4878], ["Nb", 0.7617, 0.0432, 0.7028], ["Nb", 0.6525, 0.3208, 0.6529], ["O", 0.5478, 0.5333, 0.7455], ["O", 0.7908, 0.2985, 0.9025], ["O", 0.616, 0.0063, 0.7257], ["Nb", 0.6753, 0.5938, 0.7149], ["O", 0.4987, 0.9294, 0.7831], ["O", 0.1675, 0.6906, 0.4574], ["O", 0.2047, 0.2412, 0.9538], ["O", 0.9145, 0.9649, 0.8291], ["O", 0.8775, 0.1481, 0.6302], ["O", 0.6558, 0.5131, 0.9546], ["O", 0.6557, 0.7529, 0.7548], ["Nb", 0.0223, 0.8989, 0.6255], ["O", 0.4034, 0.2861, 0.6953], ["O", 0.8106, 0.9616, 0.7479], ["O", 0.2731, 0.6892, 0.8229], ["O", 0.6834, 0.4486, 0.6903], ["O", 0.5704, 0.6907, 0.912], ["O", 0.8835, 0.4828, 0.9274], ["O", 0.102, 0.8141, 0.8325], ["Nb", 0.661, 0.9099, 0.7701], ["Nb", 0.9137, 0.8892, 0.9233], ["O", 0.2477, 0.6738, 0.8995], ["Nb", 0.8922, 0.5967, 0.8876], ["O", 0.2354, 0.1625, 0.8893], ["O", 0.1003, 0.4704, 0.5406], ["O", 0.6969, 0.1919, 0.6845], ["Nb", 0.011, 0.341, 0.5598], ["O", 0.8707, 0.8731, 0.4436], ["O", 0.3519, 0.8637, 0.4436], ["Si", 0.0548, 0.4409, 0.7114], ["O", 0.1857, 0.4051, 0.723], ["O", 0.7546, 0.8013, 0.8179], ["O", 0.89, 0.212, 0.5472], ["O", 0.9159, 0.4392, 0.8524], ["O", 0.6216, 0.2993, 0.8405], ["Si", 0.5178, 0.2145, 0.8561], ["O", 0.9701, 0.4324, 0.7485], ["O", 0.7838, 0.3492, 0.6261], ["O", 0.788, 0.5758, 0.7723], ["O", 0.0538, 0.5837, 0.8959], ["O", 0.3255, 0.102, 0.4984], ["O", 0.2089, 0.711, 0.5321], ["O", 0.7717, 0.0109, 0.8886], ["O", 0.8753, 0.4337, 0.5638], ["O", 0.7953, 0.6828, 0.9262], ["O", 0.1744, 0.9689, 0.5347], ["O", 0.9777, 0.7744, 0.7628], ["O", 0.7121, 0.695, 0.466], ["O", 0.5192, 0.0054, 0.4762], ["Si", 0.8651, 0.3484, 0.9385], ["O", 0.7717, 0.6131, 0.6178], ["O", 0.7353, 0.5714, 0.8579], ["O", 0.5301, 0.5166, 0.4665], ["Nb", 0.7622, 0.7584, 0.6494], ["Nb", 0.2975, 0.3133, 0.9111], ["O", 0.2303, 0.4807, 0.9466], ["Si", 0.8008, 0.0361, 0.8417], ["O", 0.5355, 0.6302, 0.8122], ["Nb", 0.7353, 0.4848, 0.5915], ["O", 0.016, 0.8147, 0.9557], ["O", 0.0512, 0.2898, 0.6067], ["O", 0.7586, 0.4329, 0.4675], ["O", 0.1108, 0.6238, 0.9826], ["Si", 0.4359, 0.0295, 0.5143], ["O", 0.5886, 0.9171, 0.9139], ["O", 0.0722, 0.0413, 0.6423], ["Si", 0.649, 0.0407, 0.9131], ["O", 0.6239, 0.7999, 0.6164], ["O", 0.8177, 0.6827, 0.6947]]}, "structure_after_r2scan": {"lattice_angstrom": [[11.592, 0.0, 0.0], [0.0, 11.592, 0.0], [0.0, 0.0, 34.352]], "sites_fractional": [["Ge", 0.9776, 0.9785, 0.4274], ["Ge", 0.2687, 0.265, 0.4198], ["Ge", 0.0068, 0.4515, 0.4215], ["Ge", 0.2503, 0.7607, 0.4253], ["Ge", 0.4748, 0.9502, 0.4286], ["Ge", 0.7844, 0.3087, 0.457], ["Ge", 0.484, 0.4495, 0.4229], ["Ge", 0.7745, 0.7735, 0.4258], ["Ge", 0.1356, 0.3653, 0.3752], ["Sn", 0.3851, 0.1108, 0.3833], ["Ge", 0.1184, 0.8741, 0.3806], ["Sn", 0.377, 0.6171, 0.3828], ["Ge", 0.645, 0.3453, 0.3827], ["Sn", 0.8584, 0.142, 0.3857], ["Ge", 0.6256, 0.8672, 0.3839], ["Sn", 0.8821, 0.6123, 0.3861], ["Ge", 0.0002, 0.2466, 0.3373], ["Ge", 0.2441, 0.9954, 0.3384], ["Ge", 0.0001, 0.7483, 0.3387], ["Ge", 0.2483, 0.4977, 0.3361], ["Ge", 0.5057, 0.2496, 0.3383], ["Ge", 0.744, 0.998, 0.34], ["Ge", 0.5047, 0.7499, 0.3388], ["Ge", 0.7434, 0.4927, 0.3399], ["Ge", 0.125, 0.125, 0.2967], ["Ge", 0.375, 0.375, 0.2967], ["Ge", 0.125, 0.625, 0.2967], ["Ge", 0.375, 0.875, 0.2967], ["Ge", 0.625, 0.125, 0.2967], ["Ge", 0.875, 0.375, 0.2967], ["Ge", 0.625, 0.625, 0.2967], ["Ge", 0.875, 0.875, 0.2967], ["Ge", 0.0041, 0.9959, 0.2559], ["Ge", 0.2459, 0.2541, 0.2559], ["Ge", 0.0041, 0.4959, 0.2559], ["Ge", 0.2459, 0.7541, 0.2559], ["Ge", 0.5041, 0.9959, 0.2559], ["Ge", 0.7459, 0.2541, 0.2559], ["Ge", 0.5041, 0.4959, 0.2559], ["Ge", 0.7459, 0.7541, 0.2559], ["Ge", 0.125, 0.375, 0.2123], ["Sn", 0.375, 0.125, 0.2123], ["Ge", 0.125, 0.875, 0.2123], ["Sn", 0.375, 0.625, 0.2123], ["Ge", 0.625, 0.375, 0.2123], ["Sn", 0.875, 0.125, 0.2123], ["Ge", 0.625, 0.875, 0.2123], ["Sn", 0.875, 0.625, 0.2123], ["Ge", 0.0041, 0.2541, 0.1687], ["Ge", 0.2459, 0.9959, 0.1687], ["Ge", 0.0041, 0.7541, 0.1687], ["Ge", 0.2459, 0.4959, 0.1687], ["Ge", 0.5041, 0.2541, 0.1687], ["Ge", 0.7459, 0.9959, 0.1687], ["Ge", 0.5041, 0.7541, 0.1687], ["Ge", 0.7459, 0.4959, 0.1687], ["Ge", 0.125, 0.125, 0.1279], ["Ge", 0.375, 0.375, 0.1279], ["Ge", 0.125, 0.625, 0.1279], ["Ge", 0.375, 0.875, 0.1279], ["Ge", 0.625, 0.125, 0.1279], ["Ge", 0.875, 0.375, 0.1279], ["Ge", 0.625, 0.625, 0.1279], ["Ge", 0.875, 0.875, 0.1279], ["Ge", 0.9925, 0.0045, 0.0858], ["Ge", 0.2434, 0.2594, 0.0874], ["Ge", 0.994, 0.4993, 0.0841], ["Ge", 0.2513, 0.7535, 0.0883], ["Ge", 0.5021, 0.0027, 0.0879], ["Ge", 0.7484, 0.2486, 0.0852], ["Ge", 0.5, 0.5009, 0.0874], ["Ge", 0.746, 0.7583, 0.0847], ["Ge", 0.1319, 0.3869, 0.0426], ["Sn", 0.374, 0.1319, 0.0436], ["Ge", 0.119, 0.8695, 0.0497], ["Sn", 0.3863, 0.6389, 0.0415], ["Ge", 0.6118, 0.3678, 0.0465], ["Sn", 0.899, 0.1567, 0.0354], ["Ge", 0.6371, 0.9054, 0.0447], ["Sn", 0.8616, 0.6233, 0.0357], ["Ge", 0.0807, 0.2464, 0.9875], ["Ge", 0.2208, 0.0087, 0.0096], ["Ge", 0.036, 0.7332, 0.0028], ["Ge", 0.2427, 0.5208, 0.0013], ["Ge", 0.4547, 0.299, 0.001], ["Ge", 0.7574, 0.0222, 0.9949], ["Ge", 0.532, 0.7733, 0.0046], ["Ge", 0.733, 0.4638, 0.9998], ["O", 0.6651, 0.7161, 0.985], ["O", 0.3701, 0.542, 0.7816], ["Nb", 0.8003, 0.3146, 0.8455], ["O", 0.0183, 0.027, 0.9158], ["Nb", 0.9783, 0.8061, 0.8219], ["O", 0.1879, 0.8423, 0.6075], ["O", 0.2095, 0.194, 0.6797], ["O", 0.2858, 0.9948, 0.962], ["O", 0.5744, 0.1949, 0.6138], ["O", 0.978, 0.6489, 0.5119], ["O", 0.4769, 0.1498, 0.8207], ["O", 0.6832, 0.5357, 0.5419], ["Nb", 0.7184, 0.6546, 0.8062], ["O", 0.8335, 0.3743, 0.7968], ["O", 0.5589, 0.6766, 0.6739], ["O", 0.7158, 0.0074, 0.8089], ["O", 0.593, 0.4299, 0.6101], ["O", 0.4082, 0.7645, 0.5988], ["Nb", 0.1695, 0.0935, 0.4993], ["O", 0.8546, 0.1685, 0.8348], ["Si", 0.483, 0.625, 0.7779], ["O", 0.0412, 0.3498, 0.6841], ["O", 0.3023, 0.9486, 0.7481], ["O", 0.9835, 0.9731, 0.5869], ["O", 0.4441, 0.7305, 0.7495], ["O", 0.0683, 0.5644, 0.7083], ["Nb", 0.3249, 0.2644, 0.7091], ["Nb", 0.4028, 0.0376, 0.7891], ["O", 0.3557, 0.1709, 0.7513], ["O", 0.9915, 0.2741, 0.9462], ["Si", 0.248, 0.6134, 0.789], ["Si", 0.5755, 0.0753, 0.5899], ["O", 0.4317, 0.8299, 0.8834], ["O", 0.9688, 0.6387, 0.8335], ["O", 0.7095, 0.0372, 0.5814], ["O", 0.2222, 0.6932, 0.7492], ["O", 0.3326, 0.9482, 0.8256], ["Nb", 0.3301, 0.8182, 0.7225], ["O", 0.9329, 0.7725, 0.6074], ["Nb", 0.2724, 0.8277, 0.5576], ["O", 0.2114, 0.9298, 0.8949], ["O", 0.4101, 0.8862, 0.5329], ["O", 0.5142, 0.0832, 0.5476], ["Nb", 0.0686, 0.7239, 0.7183], ["O", 0.6866, 0.0945, 0.955], ["Nb", 0.5089, 0.8185, 0.6336], ["O", 0.8048, 0.3398, 0.9805], ["O", 0.8235, 0.916, 0.963], ["Nb", 0.9573, 0.4928, 0.7992], ["O", 0.4578, 0.8165, 0.9615], ["O", 0.9833, 0.7918, 0.6761], ["O", 0.1328, 0.5439, 0.7974], ["Nb", 0.8647, 0.0813, 0.5876], ["Nb", 0.0421, 0.1955, 0.665], ["O", 0.8186, 0.9311, 0.6556], ["O", 0.946, 0.1455, 0.7042], ["O", 0.2396, 0.438, 0.8835], ["O", 0.4331, 0.3028, 0.875], ["O", 0.4189, 0.8563, 0.6786], ["Nb", 0.1853, 0.0624, 0.9254], ["Si", 0.6824, 0.6462, 0.944], ["O", 0.3691, 0.3648, 0.4416], ["O", 0.9189, 0.3262, 0.4317], ["O", 0.4381, 0.3004, 0.9495], ["Si", 0.2052, 0.5543, 0.9088], ["O", 0.1874, 0.2011, 0.4578], ["O", 0.9343, 0.7861, 0.8818], ["O", 0.1005, 0.0851, 0.9848], ["O", 0.1882, 0.8066, 0.6917], ["O", 0.0532, 0.0121, 0.4711], ["O", 0.5169, 0.9738, 0.6162], ["Nb", 0.1111, 0.5908, 0.5048], ["O", 0.3604, 0.4077, 0.0146], ["O", 0.1129, 0.201, 0.5336], ["Si", 0.5191, 0.813, 0.9189], ["O", 0.5842, 0.1293, 0.8877], ["O", 0.0829, 0.4771, 0.4648], ["Nb", 0.2832, 0.8123, 0.8628], ["Nb", 0.6749, 0.5683, 0.4894], ["Nb", 0.7978, 0.0565, 0.6911], ["Nb", 0.627, 0.3115, 0.6513], ["O", 0.5947, 0.5588, 0.7578], ["O", 0.8054, 0.289, 0.9017], ["O", 0.6514, 0.99, 0.7105], ["Nb", 0.6561, 0.6019, 0.7056], ["O", 0.5271, 0.9556, 0.773], ["O", 0.1788, 0.6952, 0.4639], ["O", 0.2083, 0.2429, 0.9535], ["O", 0.934, 0.9624, 0.8301], ["O", 0.8856, 0.1406, 0.637], ["O", 0.6633, 0.5119, 0.9561], ["O", 0.6845, 0.7639, 0.749], ["Nb", 0.0518, 0.8862, 0.6303], ["O", 0.4565, 0.2963, 0.6816], ["O", 0.8393, 0.98, 0.74], ["O", 0.2975, 0.7053, 0.8206], ["O", 0.6502, 0.4529, 0.6871], ["O", 0.5844, 0.6898, 0.9138], ["O", 0.8889, 0.4761, 0.9271], ["O", 0.1251, 0.8274, 0.8345], ["Nb", 0.6941, 0.9216, 0.759], ["Nb", 0.9352, 0.893, 0.9246], ["O", 0.2606, 0.678, 0.8967], ["Nb", 0.9121, 0.5928, 0.889], ["O", 0.2636, 0.1641, 0.8914], ["O", 0.1071, 0.452, 0.5438], ["O", 0.7035, 0.1924, 0.6823], ["Nb", 0.0223, 0.3257, 0.5617], ["O", 0.8721, 0.8784, 0.4441], ["O", 0.3565, 0.8599, 0.4435], ["Si", 0.0925, 0.4275, 0.7191], ["O", 0.2306, 0.3971, 0.7222], ["O", 0.7918, 0.7914, 0.8136], ["O", 0.8985, 0.1917, 0.5526], ["O", 0.9351, 0.4374, 0.8542], ["O", 0.6385, 0.3018, 0.8417], ["Si", 0.5315, 0.2209, 0.8567], ["O", 0.0203, 0.3994, 0.758], ["O", 0.775, 0.3427, 0.6295], ["O", 0.842, 0.5812, 0.7735], ["O", 0.0681, 0.5839, 0.9045], ["O", 0.3349, 0.0829, 0.5011], ["O", 0.2238, 0.6895, 0.5392], ["O", 0.7845, 0.0134, 0.8858], ["O", 0.8822, 0.4102, 0.5651], ["O", 0.8089, 0.6755, 0.9262], ["O", 0.1881, 0.9429, 0.5341], ["O", 0.0032, 0.7773, 0.7644], ["O", 0.7065, 0.7162, 0.4695], ["O", 0.5284, 0.9914, 0.4755], ["Si", 0.872, 0.3422, 0.9388], ["O", 0.7881, 0.5977, 0.6175], ["O", 0.7601, 0.5801, 0.8518], ["O", 0.5376, 0.5151, 0.4677], ["Nb", 0.8145, 0.7569, 0.642], ["Nb", 0.3135, 0.3146, 0.9134], ["O", 0.258, 0.4917, 0.949], ["Si", 0.8176, 0.0337, 0.839], ["O", 0.5532, 0.6719, 0.8159], ["Nb", 0.7435, 0.4686, 0.5925], ["O", 0.0328, 0.8148, 0.9572], ["O", 0.0576, 0.2741, 0.611], ["O", 0.775, 0.471, 0.4655], ["O", 0.1305, 0.6275, 0.987], ["Si", 0.4478, 0.0097, 0.514], ["O", 0.6105, 0.9164, 0.9161], ["O", 0.0812, 0.0243, 0.6538], ["Si", 0.6651, 0.0422, 0.9116], ["O", 0.6682, 0.7927, 0.6198], ["O", 0.7995, 0.6663, 0.689]]}, "definitions": "The barrier for holes is the channel's valence edge less the insulator's, and that for electrons is the insulator's conduction edge less the channel's. By our own rule, the glass's valence edge passes over one filled level for every 20 anions, which in oxides usually puts it 0.2 to 0.7 eV under the highest, and with nitrogen can put it further. Its conduction edge passes over up to as many empty levels that are spread over fewer than ten atoms.", "notes_on_the_results": {"caveats": ["The channel has next to no gap in this calculation, and any that the real one has would lower the barrier for electrons."]}, "run_times": ["r²SCAN and HSE06 on the channel's crystal in our DFT code (8 atoms): 55 s on 16 vCPUs (Intel Xeon).", "melt, quench and vibrations of the glass with PET-MAD, 6 runs (104 atoms): 1,826 to 2,383 s each on 4 vCPUs (AMD EPYC, Intel Xeon).", "r²SCAN relaxation of the glass in our DFT code, 6 runs (104 atoms): 190 to 416 s each on 16 vCPUs (AMD EPYC).", "levels of the glass in our DFT code, once with HSE06 and twice with dielectric-dependent PBE0, 6 runs (104 atoms): 345 to 528 s each on 16 vCPUs (AMD EPYC).", "melt and quench of the insulator on the channel with PET-MAD, 10 runs (238 atoms): 558 to 3,204 s each on 16 vCPUs (AMD EPYC, Intel Xeon).", "r²SCAN relaxation of the stack in our DFT code, 10 runs (238 atoms): 328 to 592 s each on 16 vCPUs (AMD EPYC, Intel Xeon)."]}